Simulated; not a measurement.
{"reaction": "Rh(iPr-amd)(chd) → Rh(iPr-amd) + chd", "what": "Loss of chd from (1,3-cyclohexadiene)(N,N'-diisopropylacetamidinato)rhodium as a neutral molecule, in the gas", "ligands": {"iPr-amd": "N,N'-diisopropylacetamidinato", "chd": "1,3-cyclohexadiene"}, "about": "Each species is calculated as one uncharged molecule in vacuum, in its lowest form found, whatever its form in a real solid, liquid or vapour. Molecules are chosen to fill series, and some have never been made.", "series": ["Loss of chd from Rh(chd)Z as a neutral molecule, in the gas"], "method": {"program": "The DFT code, in Gaussian basis sets, with all electrons and scalar relativity (X2C).", "structures": "Shapes, conformers and spins were searched with the learned potential OrbMol-v2. The lowest few of each spin were then relaxed in PBE0-D3(BJ), which also gave the harmonic vibrations. That used x2c-TZVPPall on C and H, and the energies' basis on other atoms.", "energies": "Single points on those structures, each with a search for lower electronic states, in x2c-TZVPPall (quadruple zeta from K on) with added diffuse functions, and with no counterpoise correction. Open shells are unrestricted, and so is a singlet where that lowers it. Each species has the spin that is lowest in ωB97M-V, which is the main method. ωB97M(2) is a double hybrid. Its second-order term can fail badly for a partly filled d shell, above all in the first row.", "CCSD(T)": "On restricted Hartree–Fock orbitals, in x2c-TZVPPall, plus MP2's change on going to x2c-QZVPPall with added diffuse functions. Hf to Hg instead have cc-pwCVTZ-PP and cc-pwCVQZ-PP, with core potentials. The valence is correlated, with any shells just under it, and the rest is frozen. It isn't extrapolated to a complete basis.", "thermal_terms": "An ideal gas at 1 bar, of rigid rotors with PBE0-D3(BJ)'s unscaled harmonic vibrations. The entropy of modes under about 100 cm⁻¹ is damped by Grimme's formula. Only one conformer counts, so entropies and free energies of floppy molecules are rough. All the methods share these terms, and the spin–orbit shift.", "charges_and_bond_orders": "Intrinsic charges and spin populations come from the DFT code's own form of intrinsic atomic orbitals, and bond orders are Wiberg–Mayer indices in similar orbitals.", "spin_orbit_coupling": "Its shift is that of self-consistent two-component PBE0, in a triple-zeta basis with spin–orbit core potentials on heavy atoms. A light degenerate radical has its first-order lowering instead, and a free F, Cl or Br atom has its hydride's shift plus that lowering (an atom's from the DFT code's built-in PBE atom)."}, "check_against_measurements": "This reaction counts as unchecked, as the check had too few cases like it. On 25 measured binding enthalpies of neutral ligands (mostly CO on transition metals, and amines and ethers on group 13), ωB97M-V is off by a mean of 13 kJ/mol (12%), and misses the marks that were set beforehand.", "check_of_the_search": "Of 139 random reactions that were searched again, with 2.5 times the effort and other random starts, 0 of 263 species and 2 of 32 saddles came out over 4 kJ/mol lower. The largest fall in a barrier was 41 kJ/mol (13%). The reaction enthalpies moved by a mean of 0.1 kJ/mol (0.04%). That leaves out 1 whose repeat hadn't ended.", "doubts": ["Some of these results are doubtful; see the notes after them."], "products_less_reactants": {"enthalpy_at_298_K_kJ_per_mol": {"ωB97M-V": 295.1, "PBE0-D3(BJ)": 315.8, "r²SCAN-D4": 337.4, "ωB97M(2)": 347.0, "CCSD(T)": 338.6}, "agreement": "The 5 values agree on its sign. They span 52 kJ/mol, or 18% of ωB97M-V's.", "its_parts_kJ_per_mol": {"ωB97M-V electronic energy": 304.6, "spin–orbit shift": -2.4, "PBE0-D3(BJ) zero-point energy": -8.7, "heating to 298 K": 1.5}, "PBE0-D3(BJ)_entropy_at_298_K_J_per_mol_K": 206, "ωB97M-V_Gibbs_energy_at_1_bar_kJ_per_mol": {"298 K": 234, "500 K": 190, "700 K": 147}, "D3(BJ)_dispersion's_part_of_PBE0's_value_kJ_per_mol": 24.9}, "the_broken_bond_in_PBE0-D3(BJ)": {"ligand": "chd", "binds": "by 4 of its 4 possible donor atoms", "distances_Å": {"Rh–C": [2.075, 2.076, 2.129, 2.134]}, "sum_of_those_bonds'_orders": 1.88, "ligand's_intrinsic_charge_e": -0.18, "ligand's_Bader_charge_e": -0.13, "electronic_energy_to_part_the_unrelaxed_fragments_kJ_per_mol": 461, "their_relaxation_afterwards_kJ_per_mol": {"the rest": -10, "the ligand": -124}}, "ceilings_on_the_rate": {"method": "A rough ceiling, as no path was searched: the equilibrium constant, times the rate at which the two products would rejoin if every collision of hard spheres 5 Å across did so, and at most kT/h. A barrier to rejoining, a change of spin or the need to line up makes the real rate lower, perhaps by powers of ten. It's the forward rate alone, in the high-pressure limit, so a small molecule at a reactor's pressure can be far slower, and a surface far faster. The rates aren't checked against measurements, and an error of 10 kJ/mol changes one 8-fold at 300 °C. The methods share their entropies, whose error can be tenfold too, and isn't in the spread.", "200 °C": {"log10_of_the_rate_per_s": {"ωB97M-V": -11.9, "PBE0-D3(BJ)": -14.2, "r²SCAN-D4": -16.6, "ωB97M(2)": -17.7, "CCSD(T)": -16.7}, "spread_across_methods_in_powers_of_ten": 5.7, "in_ωB97M-V": {"set_by": "the products' parting", "ΔH_kJ_per_mol": 293, "log10_of_the_prefactor_of_exp(−ΔH/RT)_per_s": 20.5}}, "300 °C": {"log10_of_the_rate_per_s": {"ωB97M-V": -6.2, "PBE0-D3(BJ)": -8.1, "r²SCAN-D4": -10.1, "ωB97M(2)": -11.0, "CCSD(T)": -10.2}, "spread_across_methods_in_powers_of_ten": 4.7, "in_ωB97M-V": {"set_by": "the products' parting", "ΔH_kJ_per_mol": 292, "log10_of_the_prefactor_of_exp(−ΔH/RT)_per_s": 20.4}}, "400 °C": {"log10_of_the_rate_per_s": {"ωB97M-V": -2.2, "PBE0-D3(BJ)": -3.9, "r²SCAN-D4": -5.5, "ωB97M(2)": -6.3, "CCSD(T)": -5.6}, "spread_across_methods_in_powers_of_ten": 4.0, "in_ωB97M-V": {"set_by": "the products' parting", "ΔH_kJ_per_mol": 291, "log10_of_the_prefactor_of_exp(−ΔH/RT)_per_s": 20.3}}}, "species": [{"species": "Rh(iPr-amd)(chd)", "name": "(1,3-cyclohexadiene)(N,N'-diisopropylacetamidinato)rhodium", "formula": "C14H25N2Rh", "spin": "singlet", "spins_tried": ["singlet", "triplet"], "starts_relaxed": {"by the learned potential": 58, "by DFT, until clearly higher": 5}, "in_PBE0-D3(BJ)": {"bonds_to_the_centre": [{"ligand": "iPr-amd", "count": 1, "binds": "by 2 of its 2 possible donor atoms", "distances_Å": {"Rh–N": [2.083, 2.085]}, "sum_of_those_bonds'_orders": 0.84, "ligand's_intrinsic_charge_e": -0.36}, {"ligand": "chd", "count": 1, "binds": "by 4 of its 4 possible donor atoms", "distances_Å": {"Rh–C": [2.075, 2.076, 2.129, 2.134]}, "sum_of_those_bonds'_orders": 1.88, "ligand's_intrinsic_charge_e": -0.18}], "angles_degrees": {"N–Rh–N": [63], "N–Rh–chd": [148, 149]}, "centre's_charge_e": {"intrinsic": 0.54, "Bader": 0.58}, "dipole_moment_D": 1.49, "highest_filled_level_eV": -5.31, "orbital_gap_eV": 4.56, "zero_point_energy_kJ_per_mol": 969.1, "entropy_at_298_K_J_per_mol_K": 598, "strongest_harmonic_infrared_bands_[cm⁻¹,km/mol]": [[1550, 178], [1568, 284], [3015, 99], [3029, 96], [3130, 163]], "atoms_Å": "Rh 0.000 0.000 0.000; C -0.082 1.447 -3.347; C 1.039 1.920 -2.430; C 0.748 3.304 -1.873; N 1.243 1.001 -1.341; C 2.101 -0.007 -1.332; C 3.121 -0.297 -2.390; N 1.927 -0.750 -0.249; C 2.562 -2.025 -0.034; C 2.918 -2.172 1.437; C 1.672 -3.171 -0.500; H 0.152 0.473 -3.780; H -1.007 1.343 -2.773; H -0.256 2.156 -4.159; H 1.957 1.992 -3.027; H 1.570 3.645 -1.243; H -0.154 3.278 -1.260; H 0.598 4.028 -2.678; H 2.825 -1.175 -2.967; H 4.088 -0.512 -1.936; H 3.240 0.537 -3.077; H 3.496 -2.067 -0.610; H 3.406 -3.129 1.631; H 2.014 -2.116 2.046; H 3.583 -1.368 1.753; H 2.150 -4.139 -0.330; H 1.440 -3.080 -1.563; H 0.728 -3.150 0.049; C -0.979 0.367 2.728; C -1.478 1.595 1.954; C -1.621 1.300 0.484; C -2.075 0.062 0.005; C -1.611 -1.086 0.729; C -0.765 -0.811 1.815; H -0.036 0.593 3.231; H -1.687 0.089 3.518; H -0.783 2.429 2.076; H -2.440 1.940 2.350; H -1.793 2.163 -0.151; H -2.604 -0.048 -0.934; H -1.780 -2.088 0.353; H -0.243 -1.655 2.254"}}, {"species": "Rh(iPr-amd)", "name": "(N,N'-diisopropylacetamidinato)rhodium", "formula": "C8H17N2Rh", "spin": "singlet", "⟨S²⟩_in_ωB97M-V": 0.043, "spins_tried": ["singlet", "triplet", "quintet"], "electronic_energies_of_other_low_spins_over_this_one_kJ_per_mol": {"triplet": {"ωB97M-V": 7.1, "PBE0-D3(BJ)": 3.6, "r²SCAN-D4": 5.0, "ωB97M(2)": 18.4}}, "starts_relaxed": {"by the learned potential": 78, "by DFT, until clearly higher": 5}, "in_PBE0-D3(BJ)": {"bonds_to_the_centre": [{"ligand": "iPr-amd", "count": 1, "binds": "by 2 of its 2 possible donor atoms", "distances_Å": {"Rh–N": [2.005, 2.006]}, "sum_of_those_bonds'_orders": 1.32, "ligand's_intrinsic_charge_e": -0.18}], "angles_degrees": {"N–Rh–N": [65]}, "centre's_charge_e": {"intrinsic": 0.18, "Bader": 0.32}, "dipole_moment_D": 1.53, "highest_filled_level_eV": -4.66, "orbital_gap_eV": 3.55, "zero_point_energy_kJ_per_mol": 638.4, "entropy_at_298_K_J_per_mol_K": 502, "strongest_harmonic_infrared_bands_[cm⁻¹,km/mol]": [[1355, 85], [1454, 110], [1555, 399], [3042, 87], [3120, 109]], "atoms_Å": "Rh 0.000 0.000 0.000; C -2.650 0.476 -2.537; C -1.754 1.631 -2.105; C -0.629 1.856 -3.099; N -1.194 1.400 -0.798; C -1.820 1.598 0.352; C -3.090 2.360 0.535; N -1.142 0.995 1.315; C -1.646 0.720 2.636; C -0.485 0.636 3.611; C -2.476 -0.559 2.656; H -2.079 -0.456 -2.531; H -3.043 0.637 -3.543; H -3.491 0.354 -1.853; H -2.361 2.545 -2.069; H -1.021 2.065 -4.095; H 0.002 2.688 -2.785; H -0.001 0.962 -3.160; H -3.090 2.885 1.489; H -3.225 3.090 -0.261; H -3.950 1.685 0.524; H -2.290 1.554 2.944; H -0.838 0.453 4.627; H 0.181 -0.183 3.328; H 0.096 1.559 3.599; H -1.868 -1.398 2.309; H -2.833 -0.780 3.664; H -3.338 -0.478 1.992"}}, {"species": "chd", "name": "1,3-cyclohexadiene", "formula": "C6H8", "smiles": "C1=CCCC=C1", "spin": "singlet"}], "notes_on_the_results": {"doubts": ["ωB97M-V's reaction energy is 43 kJ/mol below CCSD(T)'s 348 (both electronic), so the main value is unsure.", "In ωB97M-V the triplet of Rh(iPr-amd) is only 7 kJ/mol higher, which is too little to be sure of its spin."]}, "run_times": ["search over shapes, conformers and spins, with the learned potential OrbMol-v2, 3 runs (14 to 42 atoms): 26 to 517 s each on 4 vCPUs (AMD EPYC).", "PBE0-D3(BJ) relaxations and vibrations, in the DFT code, 2 runs (28 to 42 atoms): 1,530 to 1,621 s each on 16 vCPUs (AMD EPYC).", "single points in four functionals, with PBE0's charges and bond orders, in the DFT code, 3 runs (28 to 42 atoms): 586 to 702 s each on 16 vCPUs (AMD EPYC).", "PBE0-D3(BJ) relaxations and vibrations, in the DFT code (14 atoms): 26 s on 4 vCPUs (AMD EPYC).", "single points in four functionals, with PBE0's charges and bond orders, in the DFT code (14 atoms): 58 s on 4 vCPUs (AMD EPYC).", "PBE0 single points without and with spin–orbit coupling, in the DFT code (42 atoms): 48 s on 16 vCPUs (AMD EPYC).", "CCSD(T) in a triple-zeta basis, and MP2 in a quadruple-zeta one, in the DFT code, 2 runs (28 to 42 atoms): 67 to 294 s each on one H200.", "PBE0 single points without and with spin–orbit coupling, in the DFT code (28 atoms): 361 s on 8 vCPUs (AMD EPYC).", "PBE0 single points without and with spin–orbit coupling, in the DFT code (14 atoms): 6 s on 4 vCPUs (AMD EPYC).", "CCSD(T) in a triple-zeta basis, and MP2 in a quadruple-zeta one, in the DFT code (14 atoms): 39 s on 16 vCPUs (AMD EPYC).", "PBE0-D3(BJ) single points of the two unrelaxed fragments, in the DFT code (28 atoms): 86 s on 16 vCPUs (AMD EPYC)."]}